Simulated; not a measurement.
{"formula": "KCmNb6Cl18", "space_group": "R3", "property": "electric field gradients and quadrupole couplings", "method": {"name": "r²SCAN+rVV10", "program": "dft", "known_error": "In our tests on 74 crystals, none a known magnet or with a U, 83 quadrupole couplings lay typically 10% from the measured ones, but small ones can be far off, and in four salts with nearly degenerate d orbitals Fe's Mössbauer splittings were mostly 1.6 to 3 times too large."}, "notes": ["The gradients are for atoms at rest. Vzz is the tensor's principal value of largest size. A coupling is the size of eQVzz/h, for the isotope's tabulated quadrupole moment Q (Stone, IAEA, INDC(NDS)-0833, 2021). A site's number counts its element's sites in the structure's order.", "Spin–orbit coupling is left out, which can move the gradients at and beside Cm. In our tests it moved some heavy elements' by next to nothing, and Bi's in Bi₂Se₃ by over half.", "The gradients are those of the magnetic state, whose order, uneven filling of the orbitals or slight distortion can give a site a gradient or an asymmetry that the structure's symmetry forbids. Where it makes a site's atoms differ, the largest is given. An NQR line leaves out the hyperfine field of that order, which would split it.", "The remaining notes are on the crystal's structure and ground state.", "Nearly all the compounds of Cm from which the hull is built are copies of like elements' compounds, so a missing competing phase is likelier than usual.", "The gap of a halide in r²SCAN+rVV10 is typically 25 to 35% too narrow, by our tests.", "r²SCAN+rVV10 can choose the wrong magnetic order, or give one to a crystal that really has none."], "caution": "The crystal's structure or ground state is in some doubt; see the notes after the results.", "structure": {"cell": {"a": 9.261, "c": 25.539}, "sites": [["K", "3a", 0, 0, 0.0003], ["Cm", "3a", 0, 0, 0.2775], ["Nb", "9b", 0.0364, 0.1967, 0.8253], ["Nb", "9b", 0.1742, 0.7044, 0.3993], ["Cl", "9b", 0.0371, 0.2562, 0.2183], ["Cl", "9b", 0.0441, 0.2321, 0.6688], ["Cl", "9b", 0.0593, 0.2456, 0.446], ["Cl", "9b", 0.1157, 0.7078, 0.0063], ["Cl", "9b", 0.147, 0.725, 0.7784], ["Cl", "9b", 0.145, 0.7101, 0.5558]], "relaxed_in": "r²SCAN+rVV10", "starting_structure": "a guess, made by putting other elements into another crystal's structure, with its cell estimated from like compounds, by learned potentials and a fit to DFT's volumes"}, "values": {"sites": {"K": {"Vzz_1e21_V_per_m2": 0.28, "asymmetry": 0.0, "isotope": "39K", "quadrupole_coupling_size_MHz": 0.413, "highest_NQR_line_MHz": 0.206}, "Cm": {"Vzz_1e21_V_per_m2": null}, "Nb1": {"Vzz_1e21_V_per_m2": -5.86, "asymmetry": 0.19, "isotope": "93Nb", "quadrupole_coupling_size_MHz": 45.4, "highest_NQR_line_MHz": 7.54}, "Nb2": {"Vzz_1e21_V_per_m2": -5.17, "asymmetry": 0.25, "isotope": "93Nb", "quadrupole_coupling_size_MHz": 40.0, "highest_NQR_line_MHz": 6.64}, "Cl1": {"Vzz_1e21_V_per_m2": 10.1, "asymmetry": 0.28, "Vzz_axis": "towards a neighbouring Nb", "isotope": "35Cl", "quadrupole_coupling_size_MHz": 20.0, "highest_NQR_line_MHz": 10.1}, "Cl2": {"Vzz_1e21_V_per_m2": -8.6, "asymmetry": 0.57, "Vzz_axis": "at 87° to its shortest bond (to Nb)", "isotope": "35Cl", "quadrupole_coupling_size_MHz": 17.0, "highest_NQR_line_MHz": 8.95}, "Cl3": {"Vzz_1e21_V_per_m2": -8.9, "asymmetry": 0.53, "Vzz_axis": "at 90° to its shortest bond (to Nb)", "isotope": "35Cl", "quadrupole_coupling_size_MHz": 17.6, "highest_NQR_line_MHz": 9.19}, "Cl4": {"Vzz_1e21_V_per_m2": 9.29, "asymmetry": 0.58, "Vzz_axis": "at 12° to its shortest bond (to Nb)", "isotope": "35Cl", "quadrupole_coupling_size_MHz": 18.3, "highest_NQR_line_MHz": 9.67}, "Cl5": {"Vzz_1e21_V_per_m2": -8.67, "asymmetry": 0.61, "Vzz_axis": "at 86° to its shortest bond (to Nb)", "isotope": "35Cl", "quadrupole_coupling_size_MHz": 17.1, "highest_NQR_line_MHz": 9.08}, "Cl6": {"Vzz_1e21_V_per_m2": -7.97, "asymmetry": 0.64, "Vzz_axis": "at 88° to its shortest bond (to Nb)", "isotope": "35Cl", "quadrupole_coupling_size_MHz": 15.7, "highest_NQR_line_MHz": 8.4}}}, "ground_state": {"method": "r²SCAN+rVV10", "program": "dft", "energy_above_hull_meV_per_atom": 0, "magnetic_order": "ferromagnetic", "kind_of_order_is_decided_in_this_method": false}, "notes_on_the_results": {"notes": ["In 10²¹ V/m², Vzz comes out as −1.9 (asymmetry 0.00) at Cm. That isn't given as a value, since the f shell may be partly filled, and this calculation can't be relied on for which of its orbitals are filled.", "By Löwdin's projections, Cl1's p orbital along the axis of Vzz holds 1.71 electrons, and the two across it 1.87 each on average; Cl3's p orbital along the axis of Vzz holds 1.87 electrons, and the two across it 1.71 each on average; Cl4's p orbital along the axis of Vzz holds 1.73 electrons, and the two across it 1.88 each on average. These counts move charge from anions to cations, so they compare only between sites with like neighbours, and to about 0.03 electron. In our tests an imbalance of under 0.2 electron followed the gradient poorly.", "The remaining notes are on the crystal's structure and ground state.", "The magnetic order is undecided, since the lowest states are too close to rank with confidence. The spins lie 9.3 Å or more apart and hardly couple, so they would be paramagnetic at all but the lowest temperatures."]}, "run_times": {"this_property": ["r²SCAN+rVV10 single point with electric field gradients (26 atoms, 4×4×4 k-mesh, spin-polarised): 2.4 min on 16 vCPUs (Intel Xeon).", "r²SCAN+rVV10 single point (26 atoms, 4×4×4 k-mesh, spin-polarised): 2.2 min on 16 vCPUs (Intel Xeon).", "Together these used 73 vCPU-minutes."]}}